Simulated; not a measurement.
{"formula": "EuRuTeO6", "space_group": "P-31c", "property": "band gap", "method": {"name": "HSE06, without phonons or spin–orbit coupling", "program": "dft", "known_error": "In our one test on a magnet of a 4d or 5d metal HSE06's gap was about 2 eV wider than the measured one, and in 44 magnetic insulators of 3d metals it missed by 0.7 eV on average."}, "notes": ["The least direct gap is taken within one spin.", "HSE06's band edges were sought on its k-mesh, at points where the ground state's bands lie at or near their edges, and where its own levels pointed to a narrower gap. So a place that symmetry doesn't fix is usually taken from those bands, and is only rough.", "HSE06 with spin–orbit coupling isn't set up here for magnets.", "Spin–orbit coupling, which is left out, splits a partly filled f shell, and may change this gap markedly.", "Coordinates of k are in the reciprocal axes of the conventional cell.", "The remaining notes are on the crystal's structure and ground state.", "r²SCAN can make the volume of a compound of divalent Eu 5% too small. It also binds trivalent Eu too weakly, by about 0.6 eV for each Eu atom beyond its usual error, in our test against measurement.", "The magnetic orders were compared without spin–orbit coupling, which is strong on Ru, and can change which is lowest.", "r²SCAN can give a metal moments that are too large, or that the real one lacks, and can choose the wrong order."], "caution": "Some of these results are doubtful; see the notes after them.", "values": {"band_gap_eV": 0.07, "gap_type": "indirect", "valence_top_at": "near k = (0.43, −0.22, 0.49)", "conduction_bottom_at": "near k = (0.4, 0.2, 0)", "least_direct_gap_eV": 0.1, "least_direct_gap_at": "near k = (0.43, −0.22, 0.49)", "band_gap_with_spin_orbit_eV": null}, "structure": {"cell": {"a": 5.242, "c": 10.199}, "sites": [["Eu", "2b", 0, 0, 0], ["Ru", "2c", "1/3", "2/3", 0.25], ["Te", "2d", "2/3", "1/3", 0.25], ["O", "12i", 0.0087, 0.3727, 0.6441]], "relaxed_in": "r²SCAN", "starting_structure": "a calculated one from the Open Quantum Materials Database"}, "ground_state": {"method": "r²SCAN", "program": "dft", "energy_above_hull_meV_per_atom": 15, "band_gap_eV": 0.0, "band_gap_with_spin_orbit_eV": 0.0, "magnetic_order": "ferrimagnetic"}, "notes_on_the_results": {"notes": ["Both edges belong to the majority spin.", "HSE06 can hold up moments and open a false gap in a compound of a 4d or 5d metal that is really a metal, as many ruthenates and molybdates are.", "The remaining notes are on the crystal's structure and ground state.", "Its Eu has a moment of about 6 μB, which marks it as trivalent, or nearly so. The real trivalent ion has no moment in its ground state, since its orbital moment, which is left out here, cancels its spin. r²SCAN also puts its one empty majority-spin 4f level at or just above the Fermi level, which closes any real gap or makes it far too narrow.", "A distortion to a lower symmetry strains the crystal by up to 0.7% and shifts atoms by up to 0.02 Å, which is averaged out in the structure that is given.", "r²SCAN puts europium's filled 4f states too high, which often closes a gap, and then makes its magnetic order unreliable. In that functional the crystal's electrons nearly fill whole bands, so the real one may well be a semiconductor."]}, "run_times": {"this_property": ["HSE06 single point with band energies, 6 runs (18 atoms, 75 k-points, spin-polarised): from 2.6 min (bands at 9 k-points) to 3.8 min (bands at 17 k-points) on 16 vCPUs (Intel Xeon), summing to 19 min.", "PBEsol+U single point, 6 runs (18 atoms, 12 k-points, spin-polarised): 49 s to 2.9 min each on 4 vCPUs (Intel Xeon), summing to 8.6 min.", "PBEsol+U search for the lowest filling of the orbitals (18 atoms, 12 k-points, spin-polarised, light settings): 5.4 min on 4 vCPUs (Intel Xeon).", "PBEsol+U single point (18 atoms, 12 k-points, spin-polarised): 13 s on 4 vCPUs (Intel Xeon).", "Together these used 5.9 vCPU-hours."]}}